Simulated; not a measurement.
{"formula": "ScInO3", "space_group": "P6_3/mmc", "property": "refractive index and optical absorption", "method": {"name": "r²SCAN by independent particles, moved to HSE06's gap, without excitons, local fields, phonons or spin–orbit coupling", "program": "dft", "known_error": "In our tests on 54 crystals with direct gaps over 1.2 eV, it missed the refractive index measured below the gap by 3% on average, while Abbe numbers were about a quarter too high, and absorption near the edge was often only half the measured."}, "notes": ["The onsets share the error of HSE06's gap. In our tests on 31 oxides and halides of Zn, Cd, Ga, In, Ge, Sn or Sb, HSE06's gap was nearly always narrower than the measured one, by 0.55 eV on average.", "The remaining notes are on the crystal's structure and ground state.", "The gap in r²SCAN is typically 20 to 30% too narrow, by our tests."], "caution": "The crystal's structure or ground state is in some doubt; see the notes after the results.", "values": {"refractive_index_at_long_wavelengths": 1.99, "electronic_permittivity": 3.95, "refractive_index_at_589_nm": 2.03, "refractive_index_at_589_nm_by_polarisation": {"across c": 2.05, "along c": 2.0}, "birefringence_at_long_wavelengths": 0.045, "birefringence_at_589_nm": 0.041, "abbe_number": 31, "onset_of_direct_absorption_at_1_per_μm_eV": 3.98, "onset_above_band_gap_eV": 0.05, "onset_of_direct_absorption_at_10_per_μm_eV": 5.06, "direct_absorption_at_589_nm_per_μm": 0, "efficiency_of_an_ideal_solar_cell_0.5_μm_thick_by_direct_absorption_percent": 0.0}, "structure": {"cell": {"a": 3.434, "c": 12.532}, "sites": [["Sc", "2c", "1/3", "2/3", 0.25], ["In", "2a", 0, 0, 0], ["O", "2b", 0, 0, 0.25], ["O", "4f", "1/3", "2/3", 0.0814]], "relaxed_in": "r²SCAN", "starting_structure": "a calculated one from the Alexandria database"}, "ground_state": {"method": "r²SCAN", "program": "dft", "energy_above_hull_meV_per_atom": 89, "magnetic_order": "none"}, "notes_on_the_results": {"notes": ["Every transition is moved up by 0.97 eV, which makes the least direct gap 3.93 eV, as in HSE06. That is also its band gap.", "The transition across r²SCAN's least direct gap, at Γ, is allowed: its Kane energy 2|p|²/m is 2.75 eV, as a mean over polarisations (0.00 across c and 8.2 along c).", "Some polarisation reaches 1 per μm at 3.93 eV, and at 4.55 eV all of them do, a spread of 0.62 eV. By axis, it is first reached at 4.55 eV across c and 3.93 eV along c.", "Up to 11 eV, the mean ε₂, smoothed, has peaks of 4.8 at 7.6 eV and 6.8 at 10.0 eV.", "The remaining notes are on the crystal's structure and ground state.", "Another structure of this formula, one from OQMD in space group R-3, lies 52 meV per atom below the crystal."]}, "run_times": {"this_property": ["HSE06 single point with band energies (10 atoms, 98 k-points, bands at 5 k-points): 19 s on 16 vCPUs (AMD EPYC).", "r²SCAN single point with independent-particle optics, 2 runs (10 atoms, 192 k-points): 7 s (1 k-point for the optics, 26 empty bands) and 2.3 min (39 empty bands) on 4 vCPUs (AMD EPYC).", "Together these used 15 vCPU-minutes."]}}